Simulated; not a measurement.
{"formula": "YScAl4", "space_group": "F-43m", "property": "surface energy and work function", "of": {"face": "(1 0 0)", "terminations": ["2 Al, with Y at 0.96 Å beneath it as cut", "Sc, with 2 Al at 0.97 Å beneath it as cut"]}, "method": {"name": "r²SCAN on a slab", "program": "dft", "known_error": "In our r²SCAN tests, work functions were 0.2 eV too low on average and up to 0.7 (37 faces of 16 crystals), and five elements' mean surface energies within 21% of measurement; compounds' are untested."}, "notes": ["The surface stress is rough: in our test on one face of a metal, it went from 0.8 to 1.9 N/m with the mesh and the thickness.", "The cut breaks 20.2 Sc–Al (3.20 Å), 13.4 Al–Al (2.73 Å), 13.4 Y–Al (3.20 Å) and 6.7 Y–Sc (3.34 Å) bonds per nm², for the two new faces together.", "The slab's two sides differ, so its energy and stress are their means, and any pair of numbers is in the order of the terminations.", "The slab is bare and stoichiometric. A learned potential (PET-OMat) chose its cut and starting positions, from which r²SCAN relaxed it, with its middle held. A reconstruction may have been missed, and no other thickness was tried."], "structure": {"cell": {"a": 7.712}, "sites": [["Y", "4a", 0, 0, 0], ["Sc", "4c", 0.25, 0.25, 0.25], ["Al", "16e", 0.6248, 0.6248, 0.6248]], "relaxed_in": "r²SCAN", "starting_structure": "a calculated one from the Alexandria database", "slab": {"atoms": 24, "thickness_A": 15.4, "surface_cell": {"a": 5.45, "b": 5.45, "gamma": 90.0}}}, "values": {"mean_surface_energy_J_per_m2": 1.59, "work_function_eV": [4.15, 3.25], "mean_tensile_surface_stress_averaged_over_directions_N_per_m": 1.3, "outer_atoms_move_out_from_slab_middle_A": [{"Al": -0.07}, {"Sc": -0.22}]}, "ground_state": {"method": "r²SCAN", "program": "dft", "energy_above_hull_meV_per_atom": 11, "magnetic_order": "none"}, "notes_on_the_results": {"notes": ["Another cut of this face gives 1.47 J/m².", "Another cut of this face gives 1.51 J/m²."]}, "run_times": {"this_property": ["The learned potential PET-OMat, first guess at the structure, which DFT may not use (6 atoms): 9 s on 4 vCPUs (AMD EPYC).", "The learned potential PET-OMat, screening and relaxations of candidate slabs, 3 runs (at most 112 atoms): from 41 s (1 face) to 2.0 min (7 faces) on 16 vCPUs (AMD EPYC), summing to 3.4 min.", "r²SCAN relaxation in a fixed cell, 7 runs (cell with vacuum): from 8 s (18 atoms, 49 k-points, 4 steps) to 40 s (48 atoms, 25 k-points, 5 steps) on 16 vCPUs, summing to 3.0 min.", "r²SCAN single point, 8 runs: from 7 s (18 atoms, 100 k-points, cell with vacuum) to 59 s (30 atoms, 80 k-points, cell with vacuum) on 16 vCPUs, summing to 3.6 min.", "r²SCAN single point, 3 runs (6 atoms): from 52 s (1,500 k-points) to 64 s (1,920 k-points) on 4 vCPUs (Intel Xeon), summing to 2.9 min.", "Together these used 2.9 vCPU-hours.", "These runs were for 7 cuts of its faces together."]}}